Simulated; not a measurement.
{"film": "amorphous InGaZnO₄ (cooled at 270 K/ps)", "defect": "an oxygen vacancy", "method": "Plane-wave PAW DFT in VASP 6.6.1, with the potentials In_d, Ga_d_GW, Zn, O and H, at 450 eV, in a periodic amorphous cell of about 72 metal atoms, made self-consistent at the one k-point (¼, ¼, ¼). Each run begins with a rough one in PBEsol, which in a charged cell gives a BRMIX warning, as it starts from neutral atoms. Every run is a single point at a structure that r²SCAN relaxed in our DFT code, in a cell that a learned potential had quenched. A defect's structure is a minimum from a search about one site. It needn't be the lowest there, nor its charge the stable one. The cell has one defect for about 100 O, and a uniform background cancels any charge. Its O are matched to the perfect film's by the least movement, which also names any vacant site, and a distance from the defect is from the nearest of that site and its H. r²SCAN and LAK are meta-GGAs, and HSE06 is a screened hybrid. A quadrupole coupling, as NMR sees it, is C_Q = eQV_zz/h, where V_zz is the largest principal value in size of the electric field gradient at the nucleus, with the atoms at rest and no spin. η is that tensor's asymmetry, from 0 to 1, and near 1 the sign of C_Q means little. Q is 2.85783 for ²H, −25.58 for ¹⁷O, 772 for ¹¹⁵In, 107 for ⁷¹Ga and 122 for ⁶⁷Zn, in mb (Pyykkö, Mol. Phys. 116, 1328, 2018), the last good to 8%. The cores are frozen, so their polarisation is left out. The atoms described are any H, any hydroxyl's O, the nearest metal to any H on metal and, where electrons are trapped, the nearby metal or pair of metals whose spheres gain most s electrons in r²SCAN. Beside an H, those must also match the metals that hold the electrons in our DFT code. If that leaves no O or no metal, the most changed one is added, which is that within 4 Å whose 1s level the defect moves most, up or down. In, Ga and Zn count as bonded to O within 2.65, 2.35 and 2.5 Å, and to H within 2.45, 2.2 and 2.25, and H to O within 1.3.", "film's_making": "The film is modelled by 8 cubic, periodic and stoichiometric cells of 168 atoms, with no surface and no hydrogen of their own. A learned potential cooled each from a melt, at 270 K/ps from 1,900 to 700 K, at no pressure. r²SCAN relaxed the cells to zero pressure, though a cube keeps a shear stress of about 1 GPa, and aged them: it put a vacancy (neutral, and +2) or a proton at each O, or a hydride beside each metal atom, relaxed, undid that and relaxed again, and kept any form that was over 0.04 eV lower with no O–O or metal–metal bond. A wider search can still find lower ones. A sputtered or ALD film isn't made so, and its structure may differ.", "known_errors": "Against PySCF's r²SCAN with all electrons in 11 small molecules, the gradients at In, Ga and Zn were on average 10 to 12% too small with the usual potentials, and 2 to 4% with semicore ones, which free the next s and p shells. With either they were about 4% too small at O, and 3% too large at H. In four cells of amorphous InGaZnO₄, semicore potentials raised In's by 10%, Ga's by 9% and Zn's by 4%. No value here is corrected for that. In five defects' cells with the usual potentials, a cutoff of 600 eV or four k-points moved an element's in r²SCAN by under 1% on average. No larger cell was tried, and no second code has repeated a film.", "lab_check": "Against seven measured couplings of Zn, Ga and O in crystalline oxides and hydroxides, r²SCAN's median miss was 20%, which misses our bar of 15%, LAK's 20% and HSE06's 18%. r²SCAN's were 20 to 26% too small at three Ga, 43% at the one Zn, and up to 17% too large at three O. With semicore potentials, which we tried afterwards, its median miss was 18%. We found none at In or H, or in a film.", "series": "Quadrupole couplings: oxygen vacancies in amorphous InGaZnO₄ (cooled at 270 K/ps)", "cell": {"name": "cell 4, site 84", "atoms_with_no_defect": "In24 Ga24 Zn24 O96", "side_Å": 12.87, "film's_density_g/cm³": 5.75}, "charge": "+2", "metals_about_the_vacant_site_in_the_perfect_film": "InGa2", "atoms_within_4_Å_of_the_defect_or_described_below,_by_their_numbers_in_this_cell,_xyz_in_Å": "the vacant site: 0.00 0.00 0.00; O 155: 1.30 -0.54 0.26; Ga 34: 1.05 0.34 1.79; In 19: -0.02 -2.18 0.09; O 147: -1.46 -1.32 -1.35; Ga 31: -1.69 0.58 -1.61; O 119: -0.60 1.09 2.10; O 146: -1.28 -1.63 1.83; O 156: -1.43 2.23 -0.81; Zn 51: 2.52 -0.96 -1.23; Ga 44: -1.48 2.37 1.03; O 93: -0.52 0.60 -3.06; O 102: 1.21 -2.44 -1.68; O 89: 2.11 1.86 1.72; Ga 46: -2.21 -0.03 2.51; O 103: -2.98 1.06 1.19; O 128: 2.43 0.47 -2.60; In 6: -0.24 -1.86 -3.12; O 78: 1.27 -0.62 3.36; Ga 33: 1.17 1.93 -3.06; O 83: 1.05 -3.21 1.77; O 159: -3.53 0.42 -1.49; Zn 59: 0.15 -2.23 3.22; O 75: -0.17 3.70 1.46", "about_this_form": ["The film doesn't go back once this defect is undone, so its changes include a lasting rearrangement."], "nuclei": [{"nucleus": "¹⁷O of atom 89", "is": "the most changed O within 4 Å", "neighbours_(and_how_many_O_each_metal_has)": "Ga at 1.77 Å (4 O), Ga at 1.86 Å (4 O), In at 2.10 Å (5 O)", "from_the_defect_Å": 3.3, "in_the_perfect_film": "Ga at 1.80 Å (4 O), Ga at 1.88 Å (5 O), In at 2.05 Å (6 O)", "moved_from_there_Å": 0.25, "in_the_perfect_film_in_r²SCAN": {"C_Q_MHz": 4.48, "η": 0.74}, "C_Q_MHz": {"r²SCAN": 5.84, "LAK": 5.38, "HSE06": 6.06}, "η": {"r²SCAN": 0.7, "LAK": 0.73, "HSE06": 0.69}}, {"nucleus": "⁷¹Ga of atom 31", "is": "the most changed metal within 4 Å", "neighbours": "O at 1.85, 1.86, 1.86 and 1.93 Å; nearest metal In at 3.05 Å", "from_the_defect_Å": 2.41, "in_the_perfect_film": "O at 1.90, 1.92, 1.93, 1.97 and 2.11 Å; nearest metal In at 3.17 Å", "moved_from_there_Å": 0.48, "in_the_perfect_film_in_r²SCAN": {"C_Q_MHz": -11.1, "η": 0.33}, "C_Q_MHz": {"r²SCAN": 33.1, "LAK": 33.0, "HSE06": 34.2}, "η": {"r²SCAN": 0.17, "LAK": 0.17, "HSE06": 0.16}}], "other_atoms_within_4_Å": {"columns": "the atom (and its neighbours), its distance from the defect in Å, C_Q in MHz in the perfect film in r²SCAN, the same here in r²SCAN, LAK and HSE06, and η here in r²SCAN", "rows": ["O 155 (InGaZn, was InGa2Zn) 1.43 -1.45 4.60 4.15 4.87 0.63", "Ga 34 (4 O, was 5 O) 2.10 9.4 -17.1 -17.1 -17.8 0.47", "In 19 (6 O) 2.18 153 95 93 102 0.14", "O 147 (In3Ga) 2.39 -1.41 -1.80 -1.79 -1.80 0.67", "O 119 (Ga3, was InGa3) 2.44 2.34 3.68 3.41 3.85 0.59", "O 146 (InGaZn2) 2.76 -4.68 -3.60 -3.49 -3.74 0.52", "O 156 (Ga3) 2.77 6.24 6.65 6.28 6.83 0.32", "Zn 51 (4 O) 2.97 17.1 9.7 10.0 9.9 0.81", "Ga 44 (5 O) 2.98 5.7 6.5 6.5 6.7 0.83", "O 93 (InGa3) 3.17 -3.42 -3.02 -2.82 -3.17 0.84", "O 102 (In2Zn2) 3.20 -1.91 1.57 1.48 1.59 0.81", "Ga 46 (5 O, was 4 O) 3.35 17.4 10.1 10.1 10.4 0.69", "O 103 (Ga3, was InGa3) 3.38 -3.44 4.18 3.95 4.33 0.80", "O 128 (InGaZn2) 3.59 -2.68 -2.85 -2.75 -2.89 0.89", "In 6 (6 O) 3.64 220 191 188 199 0.80", "O 78 (Ga2Zn) 3.64 5.73 4.99 4.69 5.15 0.55", "Ga 33 (5 O) 3.80 -19.1 -19.5 -19.6 -20.4 0.87", "O 83 (InGa2Zn) 3.81 -2.07 -1.93 -1.82 -2.04 0.41", "O 159 (InGa2) 3.86 5.07 4.80 4.50 4.96 0.29", "Zn 59 (4 O) 3.92 27.0 -22.5 -22.9 -23.3 0.95", "O 75 (In2GaZn) 3.98 3.15 3.42 3.23 3.46 0.41"]}, "run_times": ["r²SCAN ground state, with core levels and field gradients, in VASP, 2 runs (167 to 168 atoms): 773 to 832 s each on 16 vCPUs (Intel Xeon).", "LAK ground state, with core levels and field gradients, in VASP (167 atoms): 541 s on 16 vCPUs (AMD EPYC).", "HSE06 ground state, with core levels and field gradients, in VASP (167 atoms): 3,199 s on 16 vCPUs (AMD EPYC)."]}